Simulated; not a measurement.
{"formula": "Cu10Te4S13", "space_group": "Cm", "property": "point defect", "of": {"defect": "Cu on Te's site", "site": ["Te", "2a", 0.2112, 0, 0.5283]}, "method": {"name": "r²SCAN supercell at one k-point, searched from several starting structures in PBEsol, corrected for its size, and set against HSE06's band edges", "program": "VASP 6.6.1, with our DFT code for the band edges and the permittivity, our DFT code for the search for higher spins, and pydefect 0.10.1 for the correction"}, "notes": ["The remaining notes are on the crystal's structure and ground state.", "r²SCAN puts Cu's and Ag's filled d levels too high, so such a compound's gap is typically 0.6 to 1.1 eV too narrow, and can close."], "caution": "Some of these results are doubtful; see the notes after them.", "structure": {"cell": {"a": 10.142, "b": 14.619, "c": 8.914, "beta": 124.49}, "sites": [["Cu", "2a", 0, 0, 0], ["Cu", "2a", 0.4311, 0, 0.9897], ["Cu", "4b", 0.0952, 0.3742, 0.7456], ["Cu", "4b", 0.2147, 0.2545, 0.4976], ["Cu", "4b", 0.3305, 0.1098, 0.2265], ["Cu", "4b", 0.3356, 0.3747, 0.2451], ["Te", "2a", 0.2112, 0, 0.5283], ["Te", "2a", 0.6991, 0, 0.4696], ["Te", "4b", 0.4698, 0.2646, 0.9831], ["S", "2a", 0.2286, 0, 0.02], ["S", "2a", 0.7419, 0, 0.7711], ["S", "2a", 0.9631, 0, 0.2229], ["S", "4b", 0.0781, 0.3867, 0.9921], ["S", "4b", 0.1995, 0.2363, 0.7438], ["S", "4b", 0.3419, 0.1263, 0.4807], ["S", "4b", 0.3693, 0.3747, 0.5203], ["S", "4b", 0.453, 0.2401, 0.2453]], "relaxed_in": "r²SCAN", "starting_structure": "a calculated one from the Open Quantum Materials Database"}, "values": {"host_band_gap_eV": 1.25, "stable_charges": null, "transition_levels": [{"charges": "0/-1", "above_valence_band_eV": null, "below_conduction_band_eV": null}, {"charges": "-1/-2", "above_valence_band_eV": null, "below_conduction_band_eV": null}], "formation_energy_with_fermi_level_at_valence_band_top_eV": {"0": null, "-1": null, "-2": 3.01, "-3": 4.43}, "formation_energy_with_fermi_level_in_mid_gap_eV": null, "growth_for_these_energies": {"favours_the_defect": "most", "chemical_potentials_from_elements_at_0_K_eV": {"Cu": -0.58, "Te": 0.0}, "in_equilibrium_with": ["the phases into which the crystal would decompose, in its place", "elemental S", "elemental Te", "solid CuS from our own calculations"]}, "unpaired_electrons": {"0": 3, "-1": null, "-2": 1}}, "ground_state": {"method": "r²SCAN", "program": "our DFT code", "energy_above_hull_meV_per_atom": 19, "magnetic_order": "none"}, "notes_on_the_results": {"notes": ["Charges from +3 to −3 were calculated, in a supercell of 54 atoms whose images lie 10.1 Å apart. There, at one mean-value k-point, away from Γ, VASP relaxed 27 defect structures with PBEsol, and then, with r²SCAN, the best at each charge that the defect held. A relaxation stops, often at its first step in the second functional, once it is predicted to gain under 4 meV more in the first or 8 meV in the second, and that gain is counted. One that runs out of steps may have up to 50 meV left. The size correction (after Kumagai and Oba) uses a static permittivity of 12.5 to 13.7 by axis. Of three sites it is on the one that is lowest at a charge of −3, by 0.03 and 0.23 eV in PBEsol. Its other charges were started only there, and on another site its levels may differ.", "Aligned by the mean electrostatic potential, HSE06's valence-band top lies 0.63 eV below r²SCAN's, and its conduction-band bottom 0.03 eV above r²SCAN's, whose gap is 0.58 eV with the supercell's settings. These values leave out spin–orbit coupling, which narrows the ground state's gap by 0.02 eV. Unless it is said below, a deep level stays put while those edges move, so its depth changes by that edge's shift.", "At a charge of 0 the hole has a wide orbital made of the band's own states, so that hole's energy is counted from the valence-band top, and moves with it from r²SCAN to HSE06. It isn't clear whether one of its orbitals shifts with a band edge from r²SCAN to HSE06, which leaves its acceptor level (between 0.14 and 0.77 eV above the valence-band top) unsettled.", "At a charge of −2, with one unpaired electron and 48% of the atoms' spin on one Cu and two S, it has 3 S at 2.18 to 2.22 Å, where Te had 3 S at 2.45 Å, and lies 1.3 Å off the site. At a charge of −1, with two unpaired electrons and 42% of the atoms' spin on one Cu and three S, it has 3 S at 2.19 Å, where Te had 3 S at 2.45 Å, and lies 1.4 Å off the site. At a charge of 0, with three unpaired electrons and 44% of the atoms' spin on three Cu and three S, it has 3 S at 2.19 Å and 2 Cu at 2.61 Å, where Te had 3 S at 2.45 Å, and lies 1.4 Å off the site.", "These energies put the crystal 19 meV per atom above its competing phases of other formulas, which is within the functional's error, so it is taken as level with them, which narrows the chemical potentials' range or fixes them.", "Where a closed shell's last filled and first empty orbitals lay close in energy and were at least partly localised, our DFT code relaxed it in r²SCAN both without spin and as a triplet. For the charge of −3, where they lay 0.20 eV apart, the triplet was then relaxed in VASP too, and there it lies 0.18 eV lower than the closed shell once the spread carriers have moved with the band edges (0.11 eV lower before), and so takes its place. No state with opposed spins and no net moment was sought.", "Where Cu has a partly filled d or f shell, its levels are less sure, since r²SCAN misplaces such a shell. The spin isn't settled, since with no unpaired electrons the charge of −1 lies only about 0.01 eV higher than with two.", "This method gives each carrier all of its band edge's move from r²SCAN to HSE06, or none of it, though a carrier may really take a part. Carriers that several atoms near the defect share are given none, which may leave the calculated state too low at a charge of 0, −1 and −2. Carriers in a wide orbital are given all of it, which raises the calculated state by 2.5 eV at a charge of +3, 2.5 eV at +2 and 2.5 eV at +1, and may be too much. So the energy at a charge of +3, +2, +1, 0 or −1 turns on that, and isn't settled. That leaves the list of stable charges, the formation energy in mid-gap and the levels (0/−1) and (−1/−2) unsettled.", "The closed shell at a charge of −3 didn't come out stable, but may be, since in r²SCAN the size correction and the valence-band top's move to HSE06's come to over two thirds of its level's height.", "These numbers aren't settled, and are only for information. The charges that came out stable are 0, −1 and −2. With the Fermi level at the valence-band top, the formation energy came out at 3.87 eV at a charge of +3, 2.66 eV at +2, 2.82 eV at +1, 1.65 eV at 0 and 1.78 eV at −1. Counted from the valence-band top, the runs put the level (0/−1) at 0.14 eV and the level (−1/−2) at 1.22 eV. In mid-gap the formation energy came out at 1.16 eV.", "At a charge of −3, where it isn't stable, the last carriers may be the band's own, which only so small a cell holds near the defect. The size correction reaches 1.5 eV, so the energy at a charge of −3 is less sure. Each charge's spin was chosen at a k-point that splits degenerate levels, and in PBEsol unless another came close there or a triplet was run as above, so a higher one may be the true one. Only the nearest neighbours are listed, so longer bonds may be left out."], "on_the_method": {"known_error": "This sort of defect wasn't checked systematically, but donors' levels deeper than 0.1 eV were 0.4 eV from measured ones on average, and anion vacancies' 0.6 eV; formation energies were 0.5 eV off for Schottky and Frenkel pairs, nearly all in halides, and a like calculation of neutral oxygen vacancies was 0.8 eV off."}}, "run_times": {"this_property": ["Our DFT code, HSE06 single point with band energies (27 atoms, 3×3×3 k-mesh, bands at 5 k-points): 6.3 min on 32 vCPUs (AMD EPYC).", "Our DFT code, r²SCAN single point with band energies (27 atoms, 32 k-points, bands at 4 k-points): 13 s on 16 vCPUs (AMD EPYC).", "Our DFT code, r²SCAN DFPT Γ-point phonons, permittivity and Born charges with their ground state (27 atoms, 45 k-points, 135-point k-mesh for the density and further k-points of its own for the field's response): 14 min on 16 vCPUs (AMD EPYC).", "pydefect, finite-size charge corrections, 33 runs: 2 to 4 s each on 4 vCPUs (AMD EPYC), summing to 80 s.", "Our DFT code, r²SCAN relaxation of a supercell's atoms, to compare its spins, 2 runs (54 atoms, 1 k-point): 1.8 min (4 steps) and 4.8 min (spin-polarised, 5 steps) on 4 vCPUs (Intel Xeon).", "Its runs, timed or not, include those on the perfect crystal, and any on an element, but not those behind its hull of competing phases."]}}